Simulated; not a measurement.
{"formula": "NaBiCrMoO8", "space_group": "I-4", "property": "effective masses", "method": {"name": "r²SCAN without spin–orbit coupling or phonons, as the bare bands' conductivity masses, averaged over each edge's carriers at 300 K", "program": "The DFT code and BoltzTraP2 26.3.1"}, "notes": ["A carrier's mass is the harmonic mean over directions.", "The distance to the next band is the least at one k-point, among the states within 0.1 eV of the edge.", "Spin–orbit coupling on its heavy atoms can change the masses markedly.", "Values are capped at 50 mₑ. A heavier mass is only rough, and the interpolation's noise can make it far too light.", "Coordinates of k are in the reciprocal axes of the conventional cell.", "The remaining notes are on the crystal's structure and ground state.", "With spin–orbit coupling a gap in r²SCAN is usually too narrow, so it needn't be nearer the real one than the gap without."], "caution": "Some of these results are doubtful; see the notes after them.", "structure": {"cell": {"a": 5.158, "c": 11.635}, "sites": [["Na", "2a", 0, 0, 0], ["Bi", "2c", 0, 0.5, 0.25], ["Cr", "2d", 0, 0.5, 0.75], ["Mo", "2b", 0, 0, 0.5], ["O", "8g", 0.1343, 0.2536, 0.416], ["O", "8g", 0.1421, 0.7273, 0.8274]], "relaxed_in": "r²SCAN", "starting_structure": "a calculated one from the Open Quantum Materials Database"}, "values": {"electron_mass_mₑ": 1.6, "electron_masses_by_direction_mₑ": {"in the ab plane": 1.1, "along c": "over 50"}, "electron_density_of_states_mass_mₑ": 6.3, "effective_density_of_conduction_states_at_300_K_per_cm3": 3.9e+20, "conduction_bottom_at": "near k = (0.5, 0.02, 0)", "distance_to_the_next_conduction_band_eV": 0.54, "hole_mass_mₑ": 4.4, "hole_masses_by_direction_mₑ": {"in the ab plane": 3.0, "along c": 31}, "hole_density_of_states_mass_mₑ": 8.5, "effective_density_of_valence_states_at_300_K_per_cm3": 6.2e+20, "valence_top_at": "zone-boundary point k = (0.5, 0.5, 0.5)", "distance_to_the_next_valence_band_eV": 0.33}, "ground_state": {"method": "r²SCAN", "program": "dft", "energy_above_hull_meV_per_atom": 6, "magnetic_order": "none"}, "notes_on_the_results": {"notes": ["Electrons, whose edge lies at a point near k = (0.5, 0.02, 0): 1.09 mₑ in the ab plane and 150 along c, with a harmonic mean of 1.64. Their density-of-states mass, with all bands and valleys, is 6.28 mₑ. At the edge's own wavevector, the next band lies 0.67 eV higher. Among the states within 0.1 eV of the edge, that vertical distance falls to about 0.54 eV.", "The remaining notes are on the crystal's structure and ground state.", "Without spin–orbit coupling, a wide gap in r²SCAN of an oxide of Bi is typically within about 10% of the measured edge of absorption."], "on_the_method": {"known_error": "We have no test on bands as narrow as its holes', whose masses depend strongly on the functional, and whose real carriers often hop as small polarons."}}, "run_times": {"this_property": ["r²SCAN single point with band energies, 2 runs (12 atoms, 75 k-points): 8 s (bands at 1 k-point) and 24 s (bands at 67 k-points) on 4 vCPUs (Intel Xeon).", "r²SCAN single point with band energies, 4 runs (12 atoms, 75 k-points): from 14 s (bands at 263 k-points) to 33 s (bands at 296 k-points) on 16 vCPUs (Intel Xeon), summing to 1.7 min.", "BoltzTraP2, band interpolation and Boltzmann transport (12 atoms, 4 bands, 586 irreducible k-points): 7 s on 4 vCPUs (AMD EPYC).", "Together these used 30 vCPU-minutes."]}}